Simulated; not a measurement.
{"formula": "RhPSe", "space_group": "Pca2_1", "property": "band gap under pressure", "method": {"name": "r²SCAN, from cells of slightly less and more volume with the shape and atoms relaxed, at 0 K", "program": "dft", "known_error": "In our tests of r²SCAN on nine mostly stiff crystals without moments, the gap's dE/d ln V was on average 1.0 eV from the measured one and its dE/dP 7 meV per GPa, though a soft crystal's error per GPa can be many times that."}, "notes": ["The remaining notes are on the crystal's structure and ground state.", "The gap in r²SCAN is typically 20 to 30% too narrow, by our tests."], "caution": "Some of these results are doubtful; see the notes after them.", "structure": {"cell": {"a": 5.82, "b": 5.879, "c": 5.797}, "sites": [["Rh", "4a", 0.0156, 0.2307, 0], ["P", "4a", 0.1143, 0.1262, 0.3794], ["Se", "4a", 0.1136, 0.6414, 0.1061]], "relaxed_in": "r²SCAN", "starting_structure": "a calculated one from the Open Quantum Materials Database"}, "values": {"gap_slope_with_pressure_meV_per_GPa": 21.5, "gap_slope_with_log_volume_eV": -3.32, "least_direct_gap_slope_with_log_volume_eV": null, "hydrostatic_bulk_modulus_GPa": 154}, "ground_state": {"method": "r²SCAN", "program": "dft", "energy_above_hull_meV_per_atom": 0, "band_gap_eV": 1.25, "magnetic_order": "none"}, "notes_on_the_results": {"notes": ["With 2% less and more volume (steps of 0.02 in ln V), and the shape and atoms relaxed, the pressure changes by +3.25 and −2.93 GPa, which is a bulk modulus of 154 GPa. Each 1% of volume changes a by 0.32%, b by 0.37% and c by 0.31%.", "The r²SCAN gap changes by +67 meV when squeezed and by −66 meV when stretched, so dE/d ln V is −3.32 eV and dE/dP is 21.5 meV per GPa.", "The least direct gap changes by +54 meV when squeezed and by −75 meV when stretched. Those make no single slope. The squeezed side alone gives a dE/d ln V of −2.68 eV and the stretched side −3.73, and neither counts as a result."]}, "run_times": {"this_property": ["r²SCAN relaxation in a fixed cell, 6 runs (12 atoms, 200 k-points): from 6 s (1 step) to 23 s (4 steps) on 16 vCPUs (AMD EPYC), summing to 91 s.", "r²SCAN single point with band energies, 3 runs (12 atoms, 54 k-points, bands at 46 k-points): 12 s each on 4 vCPUs (AMD EPYC), summing to 36 s.", "Together these used 27 vCPU-minutes."]}}